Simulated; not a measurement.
{"material": "amorphous SiO₂/largely crystalline HfO₂ with an oxide layer of 75% Te and 25% La", "family": "dipole layers between amorphous silica and largely crystalline hafnia", "design": {"dopant": "Te", "codopant": "La", "share": 25}, "added_cations_1e14_per_cm2": {"La": 1.81, "Te": 5.44}, "method": "Learned potentials made this structure. NEP89 quenched the two films, and PET-MAD relaxed them, and then, with every mass set to 25 u, melted the middle of the stack at 5000 K, held it at 3200 K for 4.5 ps, cooled it to 1400 K in 9 ps and then to 100 K, and relaxed it. r²SCAN at 500 eV (PAW, Γ point, dipole correction) then relaxed it for up to 12 steps, towards 0.12 eV/Å. Atoms tagged 0 stayed where the potentials put them, and those tagged 2 moved as one body. The undoped stacks' and crystalline oxides' values were calculated beforehand in the DFT code, with the same PAW files. A threshold shift is the vacuum step of a blank, which is the same stack with a layer of HfO₂, less this stack's.", "check_against_measurements": "This method missed its check: for six elements, differences between mean shifts were 0.32 V off, where 0.25 was allowed and predicting no change gives 0.44. That supports a large change's direction, and not its size. The other quantities are unchecked. No measured shift was compared for Te.", "limits": "There is no silicon channel, gate metal or fixed charge, and the layer was put at the interface by hand. The potentials have no explicit long-range electrostatics. PET-MAD's energies favour large dipoles more than r²SCAN's do, so it probably exaggerates differences between layers. The slab's free faces can set its gap. The melt's height is fixed by an assumed volume for each oxide, which the added thickness mostly repeats.", "note": "This is one small glass. Its step scatters from glass to glass by 0.6 to 1.2 V, depending on the layer, so only the mean of many is a prediction. A state's shares are as the DFT code divides it among the atoms, and another division would give other shares.", "zero_of_the_shifts": "The blank only adds HfO₂ to HfO₂, which should shift nothing, yet its vacuum step lies 0.26 ± 0.05 V from that of the stack with no layer, for an unknown cause. So the zero of these shifts is unsure by about that much, and those from the blank were mostly more negative than the measured ones.", "threshold_shift_of_all_cells_V": {"mean": -0.716, "standard_error": 0.081, "cells": 128, "mean_from_the_stack_with_no_layer": -0.451}, "r2SCAN": {"vacuum_step_hafnia_less_silica_eV": -0.788, "slab_gap_eV": 2.965, "highest_filled_state_shares": {"O": 0.94, "Si": 0.01, "Hf": 0.03, "Te": 0.02, "La": 0.0}, "lowest_empty_state_shares": {"O": 0.46, "Si": 0.02, "Hf": 0.04, "Te": 0.47, "La": 0.01}, "threshold_shift_V": -1.067, "largest_force_left_eV_per_angstrom": 0.464, "dopants": {"La": {"effective_coordination_number": 5.79, "oxygen_bond_angstrom": 2.437, "share_of_its_oxygens_on_Si": 0.36, "share_of_its_oxygens_on_Hf": 0.36}, "Te": {"effective_coordination_number": 2.97, "oxygen_bond_angstrom": 1.899, "share_of_its_oxygens_on_Si": 0.33, "share_of_its_oxygens_on_Hf": 0.39}}, "Si_O_Si_bridges": 42, "oxygens_on_one_Si": 12, "O_O_bonds": 0}, "structure_from_the_learned_potentials": {"cell_angstrom": [10.5, 10.5, 30.0], "elements": "O O O O O O O O O O Si O O Si O Si O Si Si Si O O Si O Si Si O O O O O O O O O Si Si Si Si O O O O Si Si Si Si O O O O O O Si O Si Si Si O Si Si O O O Si O O O O O O O Hf O O Hf O O O Hf Hf O Hf O Hf Hf Hf Hf O Hf O O Hf O O O Hf Hf Hf O O O O O O O O O O O O Hf Hf O Hf Hf O O O Hf O O Hf O O O O O Hf O O O O O O Hf O O Hf O O O O Hf O O Te O Te Te O O O Te O O O La O O Te O O La O Te O", "tags": "00000010100110011001011100111000000101111111001101010010101110101011111111121122221111221121212211222221111222121122121111112121212212212211222211111111111111111111111", "positions_angstrom": [[5.554, 1.892, 6.25], [6.562, 4.452, 5.742], [10.26, 9.547, 7.687], [0.335, 1.472, 8.806], [4.855, 10.169, 7.614], [3.696, 0.195, 5.274], [7.338, 3.711, 12.284], [0.95, 10.071, 5.36], [0.033, 8.076, 12.475], [6.982, 8.707, 7.715], [5.445, 3.518, 6.544], [6.49, 6.123, 13.097], [3.903, 0.814, 11.775], [2.313, 3.588, 6.178], [0.058, 5.784, 7.953], [3.495, 7.506, 9.678], [0.967, 5.428, 12.384], [0.138, 5.9, 6.338], [1.889, 1.726, 8.41], [0.099, 4.9, 17.464], [4.656, 7.613, 8.52], [2.219, 6.9, 8.869], [10.367, 6.572, 11.87], [7.809, 3.486, 9.578], [2.177, 0.62, 5.734], [10.296, 10.442, 9.016], [5.039, 3.059, 11.004], [2.203, 9.447, 12.399], [6.996, 1.522, 10.905], [8.821, 9.131, 5.657], [3.919, 3.954, 6.086], [5.776, 3.847, 8.134], [0.394, 7.495, 5.989], [2.238, 0.575, 7.342], [6.264, 9.827, 5.474], [3.631, 9.716, 11.677], [7.304, 8.705, 6.102], [3.65, 2.213, 11.019], [0.945, 5.979, 9.251], [8.404, 8.665, 17.427], [8.743, 0.029, 9.582], [6.272, 5.14, 10.358], [3.451, 9.094, 10.182], [1.211, 4.04, 11.522], [7.601, 5.665, 6.184], [6.919, 4.729, 8.938], [7.392, 0.025, 10.479], [1.3, 5.881, 17.807], [7.612, 5.646, 7.806], [3.67, 6.628, 10.985], [9.173, 5.46, 5.738], [10.438, 0.203, 12.601], [2.057, 3.175, 7.725], [10.387, 9.056, 6.145], [0.6, 9.707, 10.257], [5.102, 0.3, 6.13], [7.755, 5.182, 12.899], [5.566, 8.991, 8.48], [1.245, 4.534, 9.981], [0.676, 9.464, 11.866], [6.762, 3.165, 10.827], [7.103, 7.134, 5.647], [8.908, 5.964, 12.08], [1.957, 2.213, 5.311], [8.179, 5.873, 15.596], [1.336, 4.87, 5.828], [6.133, 9.679, 9.868], [8.398, 4.841, 14.36], [2.667, 3.314, 11.827], [0.048, 6.811, 10.297], [2.895, 1.779, 9.67], [7.689, 9.79, 11.936], [5.1, 3.022, 19.27], [9.961, 6.919, 19.158], [8.338, 6.92, 21.11], [1.382, 7.208, 23.194], [1.407, 7.035, 20.98], [8.43, 4.383, 20.831], [8.381, 5.842, 24.67], [10.132, 4.543, 24.299], [4.884, 1.959, 23.197], [4.884, 5.839, 24.666], [10.159, 5.472, 20.588], [8.385, 1.725, 20.965], [10.162, 1.72, 16.701], [8.396, 8.208, 19.488], [6.63, 9.791, 24.296], [6.634, 4.546, 24.297], [1.423, 4.47, 20.611], [6.643, 0.306, 20.622], [6.63, 8.319, 22.904], [3.342, 6.815, 19.078], [1.381, 1.957, 23.198], [0.017, 9.307, 19.395], [1.38, 8.648, 24.719], [8.379, 0.59, 24.673], [4.854, 8.243, 19.44], [10.1, 0.41, 20.494], [10.129, 9.793, 24.297], [3.132, 3.068, 22.912], [10.132, 3.069, 22.911], [8.378, 8.648, 24.716], [4.885, 3.399, 24.723], [4.597, 3.677, 17.428], [1.958, 8.341, 16.964], [4.913, 6.972, 21.114], [4.73, 4.482, 20.559], [4.878, 0.59, 24.669], [10.132, 8.318, 22.907], [3.131, 8.32, 22.907], [8.245, 2.205, 17.049], [8.381, 7.207, 23.192], [3.016, 5.616, 20.666], [3.394, 1.776, 18.837], [4.88, 7.207, 23.192], [3.133, 4.543, 24.299], [1.396, 1.223, 21.02], [1.382, 5.838, 24.667], [9.914, 1.506, 18.812], [6.674, 5.585, 20.581], [4.466, 0.862, 16.489], [8.385, 9.7, 20.852], [1.426, 7.77, 18.917], [4.485, 4.525, 14.776], [8.382, 3.4, 24.723], [6.594, 1.62, 19.03], [10.129, 5.79, 22.711], [4.914, 9.73, 20.852], [8.382, 1.956, 23.198], [4.884, 1.755, 21.012], [1.381, 3.397, 24.726], [3.124, 0.541, 22.712], [6.637, 7.023, 19.187], [3.132, 5.792, 22.712], [10.127, 0.541, 22.713], [3.211, 0.467, 20.531], [4.881, 8.647, 24.72], [6.629, 0.541, 22.712], [8.362, 2.934, 19.232], [6.631, 9.523, 19.02], [1.378, 0.588, 24.671], [6.633, 5.791, 22.709], [6.634, 3.07, 22.909], [3.13, 9.794, 24.297], [6.71, 5.703, 16.238], [6.496, 10.173, 14.544], [3.49, 8.79, 15.966], [9.426, 5.7, 16.591], [4.762, 5.448, 16.346], [9.547, 1.814, 13.057], [6.746, 4.191, 19.021], [4.031, 7.16, 15.112], [9.335, 10.353, 15.684], [3.038, 2.004, 16.88], [1.543, 0.802, 16.871], [4.811, 8.677, 17.319], [8.396, 7.461, 15.032], [4.561, 5.235, 12.431], [10.463, 2.148, 14.586], [9.808, 4.335, 18.787], [9.687, 8.542, 16.082], [0.041, 2.951, 11.847], [2.848, 9.306, 19.505], [6.75, 0.25, 16.923], [0.526, 3.518, 16.736], [6.605, 8.862, 13.265], [4.816, 9.0, 12.528]]}, "structure_after_r2SCAN": {"cell_angstrom": [10.5, 10.5, 30.0], "elements": "O O O O O O O O O O Si O O Si O Si O Si Si Si O O Si O Si Si O O O O O O O O O Si Si Si Si O O O O Si Si Si Si O O O O O O Si O Si Si Si O Si Si O O O Si O O O O O O O Hf O O Hf O O O Hf Hf O Hf O Hf Hf Hf Hf O Hf O O Hf O O O Hf Hf Hf O O O O O O O O O O O O Hf Hf O Hf Hf O O O Hf O O Hf O O O O O Hf O O O O O O Hf O O Hf O O O O Hf O O Te O Te Te O O O Te O O O La O O Te O O La O Te O", "tags": "00000010100110011001011100111000000101111111001101010010101110101011111111121122221111221121212211222221111222121122121111112121212212212211222211111111111111111111111", "positions_angstrom": [[5.554, 1.892, 6.25], [6.562, 4.452, 5.742], [10.26, 9.547, 7.687], [0.335, 1.472, 8.806], [4.855, 10.169, 7.614], [3.696, 0.195, 5.274], [7.356, 3.74, 12.254], [0.95, 10.071, 5.36], [0.1, 8.049, 12.449], [6.982, 8.707, 7.715], [5.445, 3.518, 6.544], [6.68, 6.191, 12.992], [3.903, 0.83, 11.749], [2.313, 3.588, 6.178], [0.058, 5.784, 7.953], [3.465, 7.536, 9.627], [1.033, 5.412, 12.362], [0.138, 5.9, 6.338], [1.889, 1.726, 8.41], [0.602, 5.259, 17.208], [4.656, 7.613, 8.52], [2.273, 6.899, 8.716], [10.469, 6.56, 11.799], [7.728, 3.447, 9.635], [2.177, 0.62, 5.734], [10.296, 10.442, 9.016], [5.189, 2.971, 10.913], [2.261, 9.426, 12.375], [7.188, 1.35, 11.101], [8.821, 9.131, 5.657], [3.919, 3.954, 6.086], [5.776, 3.847, 8.134], [0.394, 7.495, 5.989], [2.238, 0.575, 7.342], [6.264, 9.827, 5.474], [3.671, 9.717, 11.626], [7.304, 8.705, 6.102], [3.725, 2.213, 10.965], [1.026, 5.993, 9.193], [9.049, 8.938, 17.196], [8.762, -0.035, 9.591], [6.263, 5.448, 10.216], [3.44, 9.134, 10.116], [1.326, 4.062, 11.475], [7.601, 5.665, 6.184], [6.919, 4.729, 8.938], [7.463, -0.164, 10.556], [1.806, 6.258, 17.476], [7.612, 5.646, 7.806], [3.528, 6.678, 10.96], [9.173, 5.46, 5.738], [10.498, 0.169, 12.563], [2.057, 3.175, 7.725], [10.387, 9.056, 6.145], [0.652, 9.72, 10.227], [5.102, 0.3, 6.13], [7.91, 5.22, 12.778], [5.566, 8.991, 8.48], [1.321, 4.56, 9.937], [0.739, 9.431, 11.824], [6.877, 2.904, 10.906], [7.103, 7.134, 5.647], [9.023, 5.878, 11.816], [1.957, 2.213, 5.311], [8.559, 6.091, 15.414], [1.336, 4.87, 5.828], [6.138, 9.706, 9.847], [8.683, 4.998, 14.201], [2.812, 3.373, 11.744], [0.242, 6.892, 10.261], [2.946, 1.783, 9.63], [7.72, 9.505, 11.922], [5.674, 3.401, 19.099], [10.559, 7.267, 18.959], [8.918, 7.285, 20.888], [1.974, 7.563, 22.982], [2.0, 7.385, 20.766], [9.017, 4.744, 20.619], [8.973, 6.198, 24.457], [10.724, 4.898, 24.086], [5.476, 2.314, 22.984], [5.476, 6.195, 24.454], [10.763, 5.823, 20.377], [8.966, 2.088, 20.756], [10.7, 2.07, 16.516], [9.003, 8.572, 19.283], [7.222, 10.147, 24.084], [7.226, 4.902, 24.084], [2.035, 4.834, 20.35], [7.241, 0.674, 20.403], [7.222, 8.675, 22.692], [3.918, 7.188, 18.841], [1.973, 2.313, 22.986], [0.587, 9.666, 19.197], [1.972, 9.003, 24.507], [8.971, 0.945, 24.461], [5.435, 8.621, 19.228], [10.682, 0.766, 20.296], [10.721, 10.149, 24.084], [3.724, 3.424, 22.7], [10.724, 3.425, 22.698], [8.97, 9.004, 24.504], [5.477, 3.755, 24.511], [5.042, 4.224, 17.339], [2.526, 8.706, 16.74], [5.488, 7.348, 20.892], [5.327, 4.844, 20.398], [5.47, 0.945, 24.456], [10.724, 8.674, 22.694], [3.723, 8.676, 22.694], [8.807, 2.548, 16.808], [8.973, 7.563, 22.979], [3.612, 5.996, 20.457], [3.952, 2.176, 18.655], [5.472, 7.563, 22.98], [3.725, 4.898, 24.086], [1.978, 1.569, 20.808], [1.974, 6.194, 24.455], [10.47, 1.865, 18.607], [7.26, 5.958, 20.37], [5.019, 1.46, 16.274], [8.971, 10.058, 20.649], [1.994, 8.138, 18.678], [4.706, 4.951, 14.661], [8.974, 3.756, 24.511], [7.162, 1.995, 18.812], [10.721, 6.146, 22.499], [5.51, 10.102, 20.612], [8.974, 2.312, 22.986], [5.474, 2.12, 20.802], [1.973, 3.752, 24.514], [3.716, 0.897, 22.5], [7.206, 7.392, 18.968], [3.724, 6.148, 22.5], [10.719, 0.896, 22.501], [3.789, 0.829, 20.339], [5.473, 9.003, 24.508], [7.221, 0.897, 22.5], [8.932, 3.306, 19.036], [7.259, 9.888, 18.792], [1.97, 0.944, 24.458], [7.225, 6.147, 22.497], [7.226, 3.425, 22.697], [3.722, 10.15, 24.085], [7.095, 5.946, 16.073], [6.579, 10.296, 14.467], [3.99, 9.408, 15.802], [9.856, 5.961, 16.356], [5.147, 5.849, 16.189], [9.845, 1.838, 13.108], [7.313, 4.549, 18.826], [4.772, 7.917, 14.902], [9.615, 10.639, 15.361], [3.532, 2.461, 16.746], [2.119, 1.182, 16.7], [5.28, 9.305, 17.186], [8.732, 7.673, 14.831], [4.802, 5.318, 12.143], [11.033, 2.286, 14.397], [10.388, 4.689, 18.568], [10.074, 8.828, 15.681], [0.191, 2.914, 11.748], [3.388, 9.667, 19.342], [7.235, 0.602, 16.7], [1.013, 3.858, 16.478], [6.556, 8.791, 13.395], [4.918, 9.05, 12.384]]}, "run_times": ["melt and quench of 2 cells with the learned potential PET-MAD, 64 runs (167 atoms): 2,096 to 5,328 s each on 4 vCPUs (AMD EPYC, Intel Xeon).", "r²SCAN relaxation, 128 runs (167 atoms): 142 to 1,165 s each on 16 vCPUs (AMD EPYC, Intel Xeon).", "HSE06 single point, 4 runs (167 atoms): 651 to 1,505 s each on 16 vCPUs (AMD EPYC, Intel Xeon)."]}